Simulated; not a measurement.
{"formula": "Ba3Ta5O15", "space_group": "P4/mbm", "property": "surface energy and work function", "of": {"face": "(1 0 0)", "termination": "O (out of TaO2), with TaO (out of TaO2) at 0.89 Å and Ba at 1.42 Å beneath it as cut"}, "method": {"name": "r²SCAN on a slab", "program": "dft", "known_error": "In our r²SCAN tests, work functions were 0.2 eV too low on average and up to 0.7 (37 faces of 16 crystals), and five elements' mean surface energies within 21% of measurement; compounds' are untested."}, "notes": ["The surface stress is rough: in our test on one face of a metal, it went from 0.8 to 1.9 N/m with the mesh and the thickness.", "The cut isn't flat, but goes round some atoms.", "The cut breaks 7.9 Ta–O (1.96 to 1.99 Å) and 4.0 Ba–O (3.23 Å) bonds per nm², besides 7.9 Ba–O (3.37 Å) contacts, for the two new faces together.", "The slab is bare and stoichiometric. A learned potential (PET-OMat) chose its cut and starting positions, from which r²SCAN relaxed it, with its middle held. A reconstruction may have been missed, and no other thickness was tried.", "The values leave out spin–orbit coupling."], "caution": "The crystal's structure or ground state is in some doubt; see the notes after the results.", "values": {"surface_energy_J_per_m2": 1.33, "work_function_eV": 2.74, "tensile_surface_stress_averaged_over_directions_N_per_m": 0.3, "outer_atoms_move_out_from_slab_middle_A": {"O": -0.15}}, "structure": {"cell": {"a": 12.637, "c": 3.982}, "sites": [["Ba", "2a", 0, 0, 0], ["Ba", "4g", 0.1693, 0.6693, 0], ["Ta", "2c", 0, 0.5, 0.5], ["Ta", "8j", 0.0766, 0.2131, 0.5], ["O", "2d", 0, 0.5, 0], ["O", "4h", 0.2813, 0.7813, 0.5], ["O", "8i", 0.0779, 0.2084, 0], ["O", "8j", 0.0067, 0.6563, 0.5], ["O", "8j", 0.0683, 0.8595, 0.5]], "relaxed_in": "r²SCAN", "starting_structure": "a calculated one from the Materials Project", "slab": {"atoms": 46, "thickness_A": 12.6, "surface_cell": {"a": 3.98, "b": 12.64, "gamma": 90.0}}}, "ground_state": {"method": "r²SCAN", "program": "dft", "energy_above_hull_meV_per_atom": 0, "magnetic_order": "none"}, "notes_on_the_results": {"notes": ["Another cut of this face gives 1.47 J/m².", "The remaining notes are on the crystal's structure and ground state.", "The ground state's Fermi level lies about 0.5 eV above a gap of about 3.0 eV, with 2 electrons between them for every 46 atoms. A functional without exact exchange, or a high symmetry, can spread out a carrier that the real crystal traps."]}, "run_times": {"this_property": ["The learned potential PET-OMat, first guess at the structure, which DFT may not use (46 atoms): 12 s on 4 vCPUs (AMD EPYC).", "The learned potential PET-OMat, screening and relaxations of candidate slabs, 4 runs: from 2.3 min (at most 112 atoms, 1 face) to 8.2 min (at most 200 atoms, 5 faces) on 16 vCPUs (AMD EPYC), summing to 17 min.", "r²SCAN relaxation in a fixed cell, 5 runs (cell with vacuum): from 77 s (46 atoms, 30 k-points, 7 steps) to 7.3 min (138 atoms, 9 k-points, 9 steps) on 16 vCPUs (AMD EPYC), summing to 23 min.", "r²SCAN single point, 8 runs: from 69 s (46 atoms, 448 k-points) to 5.6 min (138 atoms, 25 k-points, cell with vacuum) on 16 vCPUs (AMD EPYC), summing to 23 min.", "Together these used 17 vCPU-hours.", "These runs were for 5 cuts of its faces together."]}}